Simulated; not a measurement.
{"material": "amorphous SiO₂/largely crystalline HfO₂ with an oxide layer of 75% Ti and 25% C", "family": "dipole layers between amorphous silica and largely crystalline hafnia", "design": {"dopant": "Ti", "codopant": "C", "share": 25}, "added_cations_1e14_per_cm2": {"C": 1.81, "Ti": 5.44}, "method": "Learned potentials made this structure. NEP89 quenched the two films, and PET-MAD relaxed them, and then, with every mass set to 25 u, melted the middle of the stack at 5000 K, held it at 3200 K for 4.5 ps, cooled it to 1400 K in 9 ps and then to 100 K, and relaxed it. r²SCAN at 500 eV (PAW, Γ point, dipole correction) then relaxed it for up to 12 steps, towards 0.12 eV/Å. Atoms tagged 0 stayed where the potentials put them, and those tagged 2 moved as one body. The undoped stacks' and crystalline oxides' values were calculated beforehand in the DFT code, with the same PAW files. A threshold shift is the vacuum step of a blank, which is the same stack with a layer of HfO₂, less this stack's. In trials with C alone, no chain of bonds joined the silica to the hafnia in 12 of 16 cells. The shift of such a cell is that of two separate faces with the oxide between them, and not of a bonded gate stack. About half of the carbon was free CO₂.", "check_against_measurements": "This method missed its check: for six elements, differences between mean shifts were 0.32 V off, where 0.25 was allowed and predicting no change gives 0.44. That supports a large change's direction, and not its size. The other quantities are unchecked. No measured shift was compared for C. Measured with Ti alone, in other stacks: about +0.25 V for 1 nm of its oxide (Maeng et al., Applied Physics Letters 96, 082905, 2010).", "limits": "There is no silicon channel, gate metal or fixed charge, and the layer was put at the interface by hand. The potentials have no explicit long-range electrostatics. PET-MAD's energies favour large dipoles more than r²SCAN's do, so it probably exaggerates differences between layers. The slab's free faces can set its gap. The melt's height is fixed by an assumed volume for each oxide, which the added thickness mostly repeats.", "note": "This is one small glass. Its step scatters from glass to glass by 0.6 to 1.2 V, depending on the layer, so only the mean of many is a prediction. A state's shares are as the DFT code divides it among the atoms, and another division would give other shares.", "zero_of_the_shifts": "The blank only adds HfO₂ to HfO₂, which should shift nothing, yet its vacuum step lies 0.26 ± 0.05 V from that of the stack with no layer, for an unknown cause. So the zero of these shifts is unsure by about that much, and those from the blank were mostly more negative than the measured ones. This layer's mean shift is negative from the blank and positive from the stack with no layer, so the calculation doesn't show which way it moves a threshold.", "threshold_shift_of_all_cells_V": {"mean": -0.143, "standard_error": 0.059, "cells": 124, "mean_from_the_stack_with_no_layer": 0.131}, "r2SCAN": {"vacuum_step_hafnia_less_silica_eV": -0.974, "slab_gap_eV": 3.487, "highest_filled_state_shares": {"Si": 0.0, "O": 0.95, "Hf": 0.04, "Ti": 0.0, "C": 0.0}, "lowest_empty_state_shares": {"Si": 0.0, "O": 0.2, "Hf": 0.02, "Ti": 0.78, "C": 0.0}, "threshold_shift_V": -0.445, "largest_force_left_eV_per_angstrom": 0.088, "dopants": {"C": {"effective_coordination_number": 2.0, "oxygen_bond_angstrom": 1.158, "share_of_its_oxygens_on_Si": 0.0, "share_of_its_oxygens_on_Hf": 0.25}, "Ti": {"effective_coordination_number": 4.23, "oxygen_bond_angstrom": 1.858, "share_of_its_oxygens_on_Si": 0.33, "share_of_its_oxygens_on_Hf": 0.48}}, "Si_O_Si_bridges": 44, "oxygens_on_one_Si": 8, "O_O_bonds": 0}, "structure_from_the_learned_potentials": {"cell_angstrom": [10.5, 10.5, 29.0], "elements": "Si O O Si Si Si Si O O Si Si O Si O O O O O O Si O O Si O O O O Si O Si O Si O O O O O O Si O O O Si O Si O Si Si O Si O Si Si O O Si O O O O O O O Si O Si O O O O O O O O O Hf Hf Hf O O O Hf O Hf O Hf O Hf Hf Hf O O O Hf O O Hf Hf O O Hf Hf O O O Hf O O Hf O O Hf O O O O O Hf Hf O O Hf O O Hf O O Hf Hf O O O O O O O O O O O Hf O O O Ti O O O Ti Ti O O O O O C Ti Ti O O C O O O O O Ti O", "tags": "000110000011010101110110011001011111011101001111100011011110010010101010121212222212222122112112112121211122111211212122112212222111211211211122111111111111111111111111", "positions_angstrom": [[0.76, 0.581, 5.809], [4.452, 4.374, 7.975], [8.65, 3.185, 6.698], [1.481, 3.603, 12.454], [10.134, 4.987, 10.387], [4.683, 7.5, 6.508], [5.706, 1.906, 5.902], [0.191, 9.733, 6.516], [2.17, 0.05, 5.157], [8.631, 1.666, 6.109], [6.175, 6.841, 10.465], [4.599, 6.742, 10.132], [9.533, 9.768, 7.658], [4.998, 1.806, 13.428], [4.379, 6.017, 5.896], [0.753, 3.945, 11.023], [1.183, 1.844, 6.734], [1.345, 1.085, 10.17], [8.953, 5.003, 11.483], [8.024, 1.423, 11.973], [5.341, 3.475, 5.637], [5.599, 10.117, 9.345], [7.51, 4.37, 11.877], [3.704, 10.429, 7.412], [3.813, 7.754, 7.864], [4.422, 10.125, 11.792], [0.24, 6.536, 10.492], [9.352, 4.511, 7.302], [2.787, 3.875, 5.998], [2.972, 6.255, 13.329], [4.206, 8.718, 5.518], [0.383, 3.444, 15.238], [10.094, 9.973, 9.144], [7.137, 4.295, 13.472], [8.049, 1.646, 13.572], [6.996, 0.274, 11.506], [7.197, 1.58, 5.359], [6.334, 8.295, 11.175], [3.23, 4.345, 9.054], [4.599, 6.086, 13.3], [8.646, 0.603, 7.352], [3.378, 3.595, 10.464], [1.56, 3.396, 6.946], [2.054, 3.38, 8.491], [3.331, 7.172, 9.255], [2.418, 4.769, 12.987], [1.218, 7.755, 11.067], [2.635, 2.065, 10.423], [2.285, 8.182, 9.91], [7.62, 7.162, 7.657], [9.89, 1.242, 5.116], [4.726, 0.668, 8.442], [5.799, 9.842, 10.974], [10.092, 9.008, 14.095], [8.622, 8.436, 7.654], [0.103, 0.071, 10.554], [7.128, 6.818, 9.15], [3.815, 1.376, 9.573], [6.482, 5.464, 11.249], [9.582, 4.357, 8.898], [0.354, 4.46, 6.667], [0.502, 9.196, 11.388], [4.675, 0.869, 5.182], [4.265, 4.461, 6.351], [9.494, 0.929, 11.377], [3.661, 10.243, 5.786], [2.525, 5.782, 9.068], [8.454, 5.859, 7.073], [2.123, 7.239, 12.322], [5.608, 1.663, 7.519], [7.544, 2.848, 11.295], [6.298, 7.531, 6.77], [2.473, 2.938, 18.141], [6.528, 1.572, 23.882], [7.603, 8.527, 20.073], [5.09, 1.571, 22.356], [6.063, 1.427, 18.061], [10.345, 5.067, 22.352], [6.202, 10.32, 22.069], [8.972, 5.065, 23.82], [3.676, 6.827, 21.877], [10.34, 1.571, 22.353], [10.435, 3.356, 18.374], [5.087, 8.572, 22.362], [3.674, 10.324, 21.874], [7.675, 10.32, 23.454], [8.934, 3.311, 21.869], [3.477, 6.745, 19.766], [7.678, 6.819, 23.454], [7.678, 3.316, 23.452], [4.051, 8.625, 16.357], [2.328, 5.065, 19.658], [3.716, 8.576, 23.834], [1.152, 5.126, 17.899], [7.412, 7.019, 18.026], [8.928, 6.821, 21.869], [3.498, 10.318, 19.786], [8.678, 10.362, 19.677], [1.276, 8.572, 23.881], [9.966, 5.127, 20.306], [2.425, 6.821, 23.458], [8.954, 3.384, 19.763], [6.211, 3.319, 22.061], [10.069, 1.544, 20.229], [10.201, 10.358, 18.314], [3.756, 3.402, 19.723], [0.961, 3.319, 22.061], [6.533, 5.067, 23.882], [0.951, 1.561, 18.65], [7.009, 4.391, 15.977], [4.83, 10.187, 18.224], [2.427, 3.319, 23.455], [7.701, 4.83, 19.132], [2.306, 8.605, 19.904], [0.954, 6.821, 22.068], [4.842, 8.567, 20.245], [0.952, 10.322, 22.068], [8.782, 6.743, 19.646], [2.423, 10.322, 23.458], [8.968, 8.571, 23.824], [4.85, 6.799, 18.278], [6.179, 8.519, 18.667], [3.718, 1.572, 23.83], [3.683, 3.318, 21.873], [6.297, 5.259, 17.654], [6.203, 6.822, 22.07], [1.281, 5.068, 23.881], [10.339, 8.572, 22.354], [5.094, 5.068, 22.357], [10.303, 6.764, 18.278], [7.656, 1.814, 19.379], [10.084, 8.546, 20.139], [8.924, 10.322, 21.867], [4.788, 5.106, 20.286], [4.846, 1.571, 20.082], [6.528, 8.57, 23.884], [2.19, 10.37, 17.868], [7.017, 1.734, 16.331], [1.276, 1.574, 23.883], [7.293, 10.158, 18.172], [0.837, 8.577, 18.52], [2.255, 1.402, 20.1], [3.722, 5.07, 23.826], [8.968, 1.566, 23.827], [5.616, 5.03, 14.502], [4.436, 3.826, 14.999], [7.481, 8.391, 15.158], [3.006, 0.115, 14.753], [7.766, 2.738, 15.084], [3.352, 3.176, 16.366], [0.482, 8.632, 16.195], [0.371, 3.373, 13.594], [0.462, 4.85, 16.015], [5.313, 6.208, 15.934], [4.316, 1.555, 16.69], [6.647, 9.096, 14.771], [3.584, 6.856, 16.407], [3.774, 0.796, 13.133], [5.81, 9.805, 14.407], [3.027, 4.978, 16.902], [0.026, 8.82, 15.139], [1.752, 2.611, 15.653], [5.24, 3.501, 18.19], [9.49, 2.733, 15.66], [2.65, 6.768, 14.837], [2.387, 2.165, 12.146], [3.51, 10.356, 16.451], [2.245, 7.09, 17.877]]}, "structure_after_r2SCAN": {"cell_angstrom": [10.5, 10.5, 29.0], "elements": "Si O O Si Si Si Si O O Si Si O Si O O O O O O Si O O Si O O O O Si O Si O Si O O O O O O Si O O O Si O Si O Si Si O Si O Si Si O O Si O O O O O O O Si O Si O O O O O O O O O Hf Hf Hf O O O Hf O Hf O Hf O Hf Hf Hf O O O Hf O O Hf Hf O O Hf Hf O O O Hf O O Hf O O Hf O O O O O Hf Hf O O Hf O O Hf O O Hf Hf O O O O O O O O O O O Hf O O O Ti O O O Ti Ti O O O O O C Ti Ti O O C O O O O O Ti O", "tags": "000110000011010101110110011001011111011101001111100011011110010010101010121212222212222122112112112121211122111211212122112212222111211211211122111111111111111111111111", "positions_angstrom": [[0.76, 0.581, 5.809], [4.452, 4.374, 7.975], [8.65, 3.185, 6.698], [1.447, 3.596, 12.387], [10.125, 5.019, 10.351], [4.683, 7.5, 6.508], [5.706, 1.906, 5.902], [0.191, 9.733, 6.516], [2.17, 0.05, 5.157], [8.631, 1.666, 6.109], [6.161, 6.832, 10.442], [4.579, 6.753, 10.126], [9.533, 9.768, 7.658], [4.979, 1.732, 13.336], [4.379, 6.017, 5.896], [0.772, 3.998, 10.952], [1.183, 1.844, 6.734], [1.337, 1.122, 10.083], [8.957, 5.009, 11.461], [8.027, 1.426, 11.861], [5.341, 3.475, 5.637], [5.603, 10.092, 9.299], [7.514, 4.346, 11.785], [3.704, 10.429, 7.412], [3.813, 7.754, 7.864], [4.425, 10.066, 11.707], [0.176, 6.587, 10.407], [9.352, 4.511, 7.302], [2.787, 3.875, 5.998], [2.938, 6.242, 13.217], [4.206, 8.718, 5.518], [0.316, 3.425, 15.095], [10.114, 9.948, 9.126], [7.131, 4.239, 13.368], [8.056, 1.656, 13.449], [7.009, 0.265, 11.415], [7.197, 1.58, 5.359], [6.362, 8.275, 11.151], [3.229, 4.371, 9.044], [4.556, 6.063, 13.133], [8.646, 0.603, 7.352], [3.394, 3.619, 10.442], [1.56, 3.396, 6.946], [2.054, 3.38, 8.491], [3.315, 7.184, 9.244], [2.359, 4.742, 12.996], [1.181, 7.778, 10.982], [2.618, 2.106, 10.35], [2.249, 8.209, 9.832], [7.62, 7.162, 7.657], [9.89, 1.242, 5.116], [4.726, 0.668, 8.442], [5.817, 9.814, 10.921], [10.084, 9.066, 13.89], [8.622, 8.436, 7.654], [0.124, 0.094, 10.506], [7.117, 6.801, 9.134], [3.828, 1.387, 9.572], [6.473, 5.439, 11.191], [9.582, 4.357, 8.898], [0.354, 4.46, 6.667], [0.535, 9.238, 11.355], [4.675, 0.869, 5.182], [4.265, 4.461, 6.351], [9.502, 0.954, 11.291], [3.661, 10.243, 5.786], [2.506, 5.795, 9.045], [8.454, 5.859, 7.073], [2.093, 7.182, 12.181], [5.608, 1.663, 7.519], [7.555, 2.844, 11.162], [6.298, 7.531, 6.77], [2.435, 2.948, 17.937], [6.429, 1.61, 23.647], [7.513, 8.566, 19.849], [4.991, 1.608, 22.121], [5.984, 1.454, 17.864], [10.247, 5.104, 22.117], [6.103, 10.357, 21.834], [8.874, 5.103, 23.585], [3.578, 6.864, 21.642], [10.241, 1.608, 22.118], [10.403, 3.404, 18.167], [4.989, 8.61, 22.127], [3.576, 10.362, 21.638], [7.576, 10.357, 23.219], [8.836, 3.348, 21.634], [3.391, 6.787, 19.546], [7.579, 6.856, 23.219], [7.58, 3.353, 23.217], [4.098, 8.65, 16.203], [2.257, 5.097, 19.416], [3.618, 8.614, 23.599], [1.065, 5.186, 17.679], [7.336, 7.046, 17.817], [8.829, 6.858, 21.634], [3.409, 10.355, 19.567], [8.605, 10.396, 19.438], [1.177, 8.609, 23.646], [9.895, 5.173, 20.066], [2.326, 6.858, 23.223], [8.894, 3.419, 19.532], [6.112, 3.357, 21.826], [9.985, 1.576, 19.986], [10.134, 10.388, 18.077], [3.683, 3.449, 19.503], [0.863, 3.356, 21.826], [6.435, 5.104, 23.647], [0.881, 1.594, 18.414], [6.986, 4.404, 15.828], [4.766, 10.228, 18.032], [2.328, 3.356, 23.22], [7.632, 4.856, 18.921], [2.21, 8.648, 19.696], [0.856, 6.858, 21.833], [4.751, 8.59, 20.009], [0.854, 10.359, 21.832], [8.708, 6.783, 19.411], [2.324, 10.359, 23.223], [8.87, 8.608, 23.589], [4.774, 6.811, 18.064], [6.104, 8.551, 18.441], [3.619, 1.609, 23.595], [3.585, 3.355, 21.638], [6.236, 5.281, 17.463], [6.104, 6.859, 21.835], [1.183, 5.106, 23.646], [10.24, 8.609, 22.119], [4.996, 5.106, 22.122], [10.233, 6.819, 18.036], [7.582, 1.851, 19.155], [9.991, 8.585, 19.901], [8.826, 10.359, 21.632], [4.715, 5.146, 20.05], [4.759, 1.611, 19.859], [6.43, 8.607, 23.649], [2.141, 10.394, 17.654], [6.924, 1.743, 16.13], [1.177, 1.612, 23.648], [7.225, 10.187, 17.943], [0.769, 8.62, 18.304], [2.151, 1.417, 19.88], [3.623, 5.107, 23.591], [8.87, 1.603, 23.592], [5.586, 5.023, 14.336], [4.423, 3.817, 14.827], [7.592, 8.272, 15.012], [2.952, 0.051, 14.558], [7.727, 2.753, 14.936], [3.308, 3.2, 16.202], [0.555, 8.692, 15.958], [0.282, 3.326, 13.455], [0.395, 4.866, 15.804], [5.284, 6.222, 15.736], [4.247, 1.553, 16.476], [6.772, 8.993, 14.613], [3.565, 6.887, 16.253], [3.732, 0.762, 12.984], [5.949, 9.712, 14.231], [2.958, 5.014, 16.681], [0.061, 8.88, 14.916], [1.698, 2.612, 15.492], [5.144, 3.526, 17.949], [9.442, 2.714, 15.564], [2.626, 6.85, 14.683], [2.361, 2.178, 12.063], [3.474, 10.358, 16.261], [2.191, 7.139, 17.673]]}, "run_times": ["melt and quench of 2 cells with the learned potential PET-MAD, 64 runs (168 atoms): 2,254 to 6,858 s each on 4 vCPUs (AMD EPYC, Intel Xeon).", "r²SCAN relaxation, 124 runs (168 atoms): 97 to 1,110 s each on 16 vCPUs (AMD EPYC, Intel Xeon).", "HSE06 single point, 4 runs (168 atoms): 434 to 783 s each on 16 vCPUs (AMD EPYC, Intel Xeon)."]}